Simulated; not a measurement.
{"formula": "Ca13Ga14", "space_group": "C2/m", "property": "relaxed structure and formation energy", "method": {"name": "r²SCAN", "program": "dft", "known_error": "On alloys and other crystals with few anions or none in our tests, it missed measured formation enthalpies by 0.05 eV per atom and volumes by 1.5% on average. Its competing phases and elements may have used any of our builds. Put on one zero, their energies agreed within 0.13 meV per atom in nine of ten, but about one magnetic run in fifty ended in another state."}, "notes": ["A learned potential took the relaxation's first steps, and DFT finished it. No distortion of lower symmetry was looked for, except any that an order of spins or orbitals brings, so the crystal may be unstable against one.", "The hull is built from a list of measured and predicted phases of these elements, in the same method. Most of those were relaxed by a learned potential and then loosely by DFT, which in a few left the potential's cell as it was.", "The states at the Fermi level are averaged over about 0.1 eV.", "A label such as Ca1 counts that element's sites, in the structure's order.", "The formation energy is relative to fcc Ca and α-Ga.", "Our list of phases has no other structure of this formula, so none was compared."], "structure": {"cell": {"a": 15.115, "b": 9.53, "c": 9.479, "beta": 108.72}, "sites": [["Ca", "2a", 0, 0, 0], ["Ca", "4i", 0.193, 0, 0.5836], ["Ca", "4i", 0.4949, 0, 0.2943], ["Ca", "8j", 0.1407, 0.2193, 0.2752], ["Ca", "8j", 0.1466, 0.204, 0.8659], ["Ga", "4g", 0, 0.3483, 0], ["Ga", "4h", 0, 0.2221, 0.5], ["Ga", "4i", 0.0015, 0, 0.667], ["Ga", "4i", 0.2563, 0, 0.1499], ["Ga", "4i", 0.3404, 0, 0.9263], ["Ga", "8j", 0.1572, 0.3656, 0.5812]], "relaxed_in": "r²SCAN", "before_relaxation": {"source": "a guess, made by putting other elements into another crystal's structure, and relaxing or resizing it with learned potentials", "space_group": "C2/m", "cell": {"a": 15.16, "b": 9.55, "c": 9.455, "beta": 108.78}, "sites": [["Ca", "2a", 0, 0, 0], ["Ca", "4i", 0.1956, 0, 0.5821], ["Ca", "4i", 0.4947, 0, 0.2986], ["Ca", "8j", 0.1409, 0.2206, 0.2757], ["Ca", "8j", 0.1478, 0.2039, 0.866], ["Ga", "4g", 0, 0.3532, 0], ["Ga", "4h", 0, 0.2262, 0.5], ["Ga", "4i", 0.0019, 0, 0.6601], ["Ga", "4i", 0.2568, 0, 0.1526], ["Ga", "4i", 0.3407, 0, 0.9264], ["Ga", "8j", 0.1592, 0.3654, 0.5803]]}}, "values": {"formation_energy_eV_per_atom": -0.52, "energy_above_hull_meV_per_atom": 22, "cohesive_energy_eV_per_atom": 3.0, "band_gap_eV": 0.0, "states_at_fermi_level_per_eV_per_atom": 0.4, "unenhanced_sommerfeld_coefficient_mJ_per_K2_per_mol_of_atoms": 0.93, "density_g_per_cm3": 3.85, "volume_Å3_per_atom": 23.95, "magnetic_order": "none", "dimensions_of_bonding": 3, "is_polar": false, "nearest_neighbours_Å": {"Ga–Ga": 2.56, "Ca–Ga": 3.03}, "neighbours": {"Ca1": "6 Ga (2 at 3.16, 2 at 3.32 and 2 at 3.67 Å) and 8 Ca at 3.48 Å", "Ca2": "9 Ga at 3.13 to 3.53 Å and 6 Ca (2 at 3.47, 2 at 3.55 and 2 at 3.62 Å)", "Ca3": "11 Ga at 3.16 to 3.73 Å and 4 Ca (2 at 3.51 and 2 at 3.57 Å)", "Ca4": "7 Ga at 3.03 to 3.46 Å and 4 Ca at 3.47 to 3.62 Å", "Ca5": "8 Ga at 3.08 to 3.47 Å and 4 Ca at 3.45 to 3.57 Å", "Ga1": "3 Ga (2 at 2.70 and 1 at 2.89 Å) and 7 Ca at 3.05 to 3.32 Å", "Ga2": "4 Ga (2 at 2.63 and 2 at 2.64 Å) and 8 Ca at 3.27 to 3.48 Å [icosahedron]", "Ga3": "3 Ga (2 at 2.64 and 1 at 3.15 Å, the nearest two 107° apart) and 7 Ca at 3.08 to 3.24 Å", "Ga4": "3 Ga (2 at 2.78 and 1 at 2.80 Å) and 8 Ca at 3.19 to 3.67 Å", "Ga5": "3 Ga (2 at 2.70 and 1 at 2.80 Å) and 9 Ca at 3.30 to 3.73 Å [icosahedron]", "Ga6": "3 Ga (1 at 2.56, 1 at 2.63 and 1 at 2.78 Å) and 7 Ca at 3.03 to 3.53 Å"}, "lowest_mixture_of_other_formulas": [{"formula": "CaGa", "space_group": "Cmcm", "share_of_atoms": 0.852, "formation_energy_eV_per_atom": -0.534, "structure_is_from": "the Materials Project"}, {"formula": "Ca3Ga5", "space_group": "Cmcm", "share_of_atoms": 0.148, "formation_energy_eV_per_atom": -0.588, "structure_is_from": "the Materials Project"}], "energy_above_that_mixture_meV_per_atom": 22}, "notes_on_the_results": {"notes": ["The relaxed crystal is itself among the listed phases, one built by analogy with a form of Ca₁₃Al₁₄.", "No moments survive from a start with parallel spins."]}, "run_times": {"relaxation_and_ground_state": ["The learned potential PET-MAD, first guess at the structure, which DFT may not use (27 atoms): 9 s on 4 vCPUs (AMD EPYC).", "r²SCAN single point, 4 runs (27 atoms): from 6 s (48 k-points, light settings) to 64 s (144 k-points) on 16 vCPUs, summing to 2.1 min.", "r²SCAN relaxation (27 atoms, 60 k-points, 5 steps): 44 s on 16 vCPUs (Intel Xeon).", "r²SCAN single point with band energies (27 atoms, 75 k-points, bands at 114 k-points): 97 s on 16 vCPUs (Intel Xeon).", "Together these used 72 vCPU-minutes."]}}